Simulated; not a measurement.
{"formula": "TlPb2LaBr8", "space_group": "P2/m", "property": "orbital make-up of the electronic states", "method": {"name": "r²SCAN+rVV10, with Löwdin's projections of the states", "program": "our DFT code", "known_error": "In our tests on 61 crystals, our DFT code and VASP agreed within 0.05 eV on a centre and 1 point on a share nine times in ten, but another choice of orbitals often changes a share by 10 to 60% of itself, and typically moves a centre by 0.1 eV, or by 0.3 for an early metal's d and 0.7 for a metal's p."}, "notes": ["Our DFT code projects the states on free atoms' orbitals, made orthogonal by Löwdin's method, and our own script averages over energy, so counts and shares are approximate.", "A shell's centre is the mean energy of the middle 80% of its filled states, over all its element's atoms, and its marks are the means around their 10% and 90% points. Its count includes its share of the bonds, so a formally empty shell has one too.", "Energies are from the valence-band top, and states are counted down to −12 eV, or −17 for Tl 6s, Tl 6p, Pb 6s, Pb 6p, La 5d and Br 4p. A shell may have gaps between its marks, so its centre is a mean and needn't be a level. Weight in a distant band can pull a mark far out, and the centre too.", "The shares of the highest filled and the lowest empty state are means over any states that are degenerate with them. Those within 0.3 eV can differ, since a flatter band nearby can outweigh that state.", "The rest of the states lies in shells that aren't named, such as most elements' outer s, or in no orbital, as between the atoms. Most metals' empty p shells aren't projected on, so their neighbours' counts and shares take in part of that weight.", "The d shell of La is wide enough to take in part of the neighbours' states, so its weight in the filled states can be too high.", "The f shell of La is empty in the free atom, so its count is mixed in from other states, and its weight in the filled states depends much on the projection.", "r²SCAN puts the empty f levels of La too low, so their share of the lowest empty states can be too high.", "These states are calculated without spin–orbit coupling, which would split Br 4p, Pb 6p and Tl 6p.", "The remaining notes are on the crystal's structure and ground state.", "Without spin–orbit coupling, the gap in r²SCAN+rVV10 of a halide of Tl or Pb is typically about 10% too narrow.", "With spin–orbit coupling a gap in r²SCAN+rVV10 is usually too narrow, so it needn't be nearer the real one than the gap without."], "structure": {"cell": {"a": 6.872, "b": 9.162, "c": 7.136, "beta": 90.55}, "sites": [["Tl", "1a", 0, 0, 0], ["Pb", "2l", 0.5, 0.2446, 0.5], ["La", "1b", 0, 0.5, 0], ["Br", "2m", 0.2554, 0, 0.6245], ["Br", "2n", 0.2378, 0.5, 0.6543], ["Br", "4o", 0.2599, 0.2719, 0.1451]], "relaxed_in": "r²SCAN+rVV10", "starting_structure": "a calculated one from the Alexandria database"}, "values": {"filled_shells": {"Tl 6s": {"electrons_per_atom": 2.0, "centre_eV": -3.27, "lower_mark_eV": -4.6, "upper_mark_eV": -0.3}, "Tl 6p": {"electrons_per_atom": 0.8, "centre_eV": null, "lower_mark_eV": null, "upper_mark_eV": -1.5}, "Pb 6s": {"electrons_per_atom": 2.0, "centre_eV": -6.75, "lower_mark_eV": -8.0, "upper_mark_eV": -1.0}, "Pb 6p": {"electrons_per_atom": 1.3, "centre_eV": null, "lower_mark_eV": null, "upper_mark_eV": -2.0}, "La 5d": {"electrons_per_atom": 1.6, "centre_eV": null, "lower_mark_eV": null, "upper_mark_eV": -1.3}, "La 4f": {"electrons_per_atom": 0.2, "centre_eV": -1.51, "lower_mark_eV": -2.5, "upper_mark_eV": -0.7}, "Br 4p": {"electrons_per_atom": 5.4, "centre_eV": -1.88, "lower_mark_eV": -3.2, "upper_mark_eV": -0.9}}, "shares_within_0.3_eV_of_the_valence_band_top_percent": {"Br 4p": 65, "Tl 6s": 28, "Pb 6s": 3, "La 5d": 1, "Pb 6p": 1, "La 4f": 1, "the rest": 1}, "shares_within_0.3_eV_of_the_conduction_band_bottom_percent": {"Pb 6p": 53, "La 4f": 22, "La 5d": 10, "Br 4p": 5, "Tl 6p": 2, "the rest": 9}, "shares_of_the_highest_filled_state_percent": {"Br 4p": 66, "Tl 6s": 26, "Pb 6s": 5, "La 4f": 1, "the rest": 1}, "shares_of_the_lowest_empty_state_percent": {"Pb 6p": 76, "Br 4p": 5, "La 4f": 2, "La 5d": 2, "Tl 6p": 2, "the rest": 12}}, "ground_state": {"method": "r²SCAN+rVV10", "program": "our DFT code", "energy_above_hull_meV_per_atom": 91, "magnetic_order": "none"}, "notes_on_the_results": {"notes": ["Part of Tl 6p lies far down, among the s bands, which pull its lower mark down to −14.2 eV, and can pull its centre too, which comes out at −4.37 eV, so neither is given as a value.", "Part of Pb 6p lies far down, among the s bands, which pull its lower mark down to −14.0 eV, and can pull its centre too, which comes out at −3.94 eV, so neither is given as a value.", "Part of La 5d lies far down, among the s bands, which pull its lower mark down to −13.6 eV, and can pull its centre too, which comes out at −3.48 eV, so neither is given as a value."]}, "run_times": {"this_property": ["Our DFT code, r²SCAN+rVV10 single point with density of states (12 atoms, 48 k-points, 384-point k-mesh for the density of states): 61 s on 16 vCPUs (Intel Xeon)."]}}